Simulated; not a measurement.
{"formula": "NaVSe2", "space_group": "R-3m", "property": "surface energy and work function", "of": {"face": "(1 1 -2 6)", "termination": "Se, with NaV at 0.68 Å beneath it as cut"}, "method": {"name": "r²SCAN on a slab", "program": "dft", "known_error": "In our r²SCAN tests on four faces of Fe and Ni, work functions were 0.25 to 1.0 eV too low, and Fe's mean surface energy matched measurement; other magnets' are untested."}, "notes": ["The slab was started in the crystal's magnetic order, and no other was tried at the face.", "The surface stress is rough: in our test on one face of a metal, it went from 0.8 to 1.9 N/m with the mesh and the thickness.", "The moments are sizes, for each element's outermost atoms, however deep those lie. Each is within a sphere whose radius is about 0.4 of its atom's shortest bond, so a change in that bond at the face changes the value by that alone.", "The cut breaks 11.7 Na–Se (2.95 to 2.96 Å) and 7.8 V–Se (2.59 Å) bonds per nm², for the two new faces together.", "The slab is bare and stoichiometric. A learned potential (PET-OMat) chose its cut and starting positions, from which r²SCAN relaxed it, with its middle held. A reconstruction may have been missed, and no other thickness was tried.", "The remaining notes are on the crystal's structure and ground state.", "Without a U, r²SCAN can turn an insulating sulfide or selenide with moments into a metal, as r²SCAN did GaV₄S₈ in our tests, though most such metals had no gap in HSE06 either.", "r²SCAN can give a metal moments that are too large, or that the real one lacks, and can choose the wrong order."], "caution": "Some of these results are doubtful; see the notes after them.", "values": {"surface_energy_J_per_m2": 0.51, "work_function_eV": 4.34, "tensile_surface_stress_averaged_over_directions_N_per_m": 0.7, "outer_atoms_move_out_from_slab_middle_A": {"Se": 0.03}, "moment_within_spheres_of_topmost_atoms_μB": {"V": 1.29}, "their_moment_within_spheres_in_the_crystal_μB": {"V": 1.9}}, "structure": {"cell": {"a": 3.754, "c": 20.597}, "sites": [["Na", "3a", 0, 0, 0], ["V", "3b", 0, 0, 0.5], ["Se", "6c", 0, 0, 0.2361]], "relaxed_in": "r²SCAN", "starting_structure": "a calculated one from the Materials Project", "slab": {"atoms": 56, "thickness_A": 11.4, "surface_cell": {"a": 6.59, "b": 15.77, "gamma": 98.3}}}, "ground_state": {"method": "r²SCAN", "program": "dft", "energy_above_hull_meV_per_atom": 0, "magnetic_order": "ferromagnetic", "kind_of_order_is_decided_in_this_method": false}, "notes_on_the_results": {"notes": ["Relaxed in a learned potential, the crystal itself gains a little by distorting, which may have lowered this surface energy by up to 0.03 J/m².", "The remaining notes are on the crystal's structure and ground state.", "The magnetic order is undecided, since an order that lay near or below parallel spins in rougher runs has no final run on this structure.", "A distortion to a lower symmetry strains the crystal by up to 1.4%, which is averaged out in the structure that is given."]}, "run_times": {"this_property": ["The learned potential PET-OMat, first guess at the structure, which DFT may not use (8 atoms): 9 s on 4 vCPUs (Intel Xeon).", "The learned potential PET-OMat, screening and relaxations of candidate slabs, 3 runs (at most 96 atoms): from 44 s (1 face) to 3.5 min (13 faces) on 16 vCPUs (AMD EPYC), summing to 4.9 min.", "r²SCAN relaxation in a fixed cell, 3 runs (spin-polarised, cell with vacuum, 5 steps): from 90 s (32 atoms, 25 k-points) to 6.2 min (56 atoms, 18 k-points) on 16 vCPUs (AMD EPYC), summing to 9.2 min.", "r²SCAN single point, 6 runs (spin-polarised): from 80 s (8 atoms, 1,440 k-points) to 6.4 min (56 atoms, 36 k-points, cell with vacuum) on 16 vCPUs (AMD EPYC), summing to 15 min.", "Together these used 7.7 vCPU-hours.", "These runs were for 3 cuts of its faces together."]}}